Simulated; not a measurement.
{"formula": "Pb2TeO5", "space_group": "C2/c", "property": "spontaneous polarisation and its reversal", "method": {"name": "the symmetry of the structure as r²SCAN relaxed it, within 0.03 Å", "program": "dft", "known_error": "A shallow polar well can be lost in this method, as that of SbSI, a real ferroelectric, was in our tests."}, "notes": ["The values leave out spin–orbit coupling.", "The remaining notes are on the crystal's structure and ground state.", "The gap in r²SCAN is typically 20 to 30% too narrow, by our tests.", "With spin–orbit coupling a gap in r²SCAN is usually too narrow, so it needn't be nearer the real one than the gap without."], "structure": {"cell": {"a": 13.126, "b": 5.762, "c": 7.564, "beta": 123.87}, "sites": [["Pb", "8f", 0.1587, 0.4906, 0.0026], ["Te", "4a", 0, 0, 0], ["O", "4e", 0, 0.1247, 0.25], ["O", "8f", 0.0553, 0.2978, 0.6282], ["O", "8f", 0.165, 0.1102, 0.1303]], "relaxed_in": "r²SCAN", "starting_structure": "a measured one from the Crystallography Open Database"}, "values": {"spontaneous_polarisation_μC_per_cm2": 0}, "ground_state": {"method": "r²SCAN", "program": "dft", "energy_above_hull_meV_per_atom": 0, "magnetic_order": "none"}, "notes_on_the_results": {"notes": ["The polar starting structure relaxes into one that isn't polar, and so has nothing to reverse.", "The remaining notes are on the crystal's structure and ground state.", "The crystal's relaxation began in space group Cc with 16 atoms in the primitive cell, and ended within 0.03 Å of the higher symmetry of space group C2/c."]}}